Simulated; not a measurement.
{"formula": "W6Mo5Mn", "space_group": "P-1", "property": "orbital make-up of the electronic states", "method": {"name": "r²SCAN, with Löwdin's projections of the states", "program": "our DFT code", "known_error": "In our tests on 61 crystals, our DFT code and VASP agreed within 0.05 eV on a centre and 1 point on a share nine times in ten, but another choice of orbitals often changes a share by 10 to 60% of itself, and typically moves a centre by 0.1 eV, or by 0.3 for an early metal's d and 0.7 for a metal's p."}, "notes": ["Our DFT code projects the states on free atoms' orbitals, made orthogonal by Löwdin's method, and our own script averages over energy, so counts and shares are approximate.", "A shell's centre is the mean energy of the middle 80% of its filled states, over all its element's atoms, and its marks are the means around their 10% and 90% points. Its count includes its share of the bonds, so a formally empty shell has one too.", "Energies are from the Fermi level, and states are counted down to −12 eV, or −17 for W 5d and Mo 4d. A shell may have gaps between its marks, so its centre is a mean and needn't be a level. Weight in a distant band can pull a mark far out, and the centre too.", "Densities of states are of both spins, and are converged to about 5%, except beside narrow peaks and in dips. Those at the Fermi level are averaged over about 0.1 eV, so beside a steep edge they take in its tail.", "The rest of the states lies in shells that aren't named, such as most elements' outer s, or in no orbital, as between the atoms. Most metals' empty p shells aren't projected on, so their neighbours' counts and shares take in part of that weight.", "These states are calculated without spin–orbit coupling, which would split W 5d.", "The remaining notes are on the crystal's structure and ground state.", "r²SCAN can give a metal moments that are too large, or that the real one lacks, and can choose the wrong order."], "structure": {"cell": {"a": 5.224, "b": 5.452, "c": 6.859, "alpha": 82.49, "beta": 78.03, "gamma": 79.94}, "sites": [["W", "2i", 0.1637, 0.0872, 0.3302], ["W", "2i", 0.1667, 0.5834, 0.334], ["W", "2i", 0.4947, 0.7481, 0.9998], ["Mo", "1a", 0, 0, 0], ["Mo", "2i", 0.3305, 0.1693, 0.6694], ["Mo", "2i", 0.3344, 0.6683, 0.6653], ["Mn", "1c", 0, 0.5, 0]], "relaxed_in": "r²SCAN", "starting_structure": "a calculated one from the Alexandria database"}, "values": {"filled_shells": {"W 5d": {"electrons_per_atom": 4.9, "centre_eV": -2.93, "lower_mark_eV": -5.0, "upper_mark_eV": -1.0}, "Mo 4d": {"electrons_per_atom": 5.2, "centre_eV": -2.87, "lower_mark_eV": -4.9, "upper_mark_eV": -0.9}, "Mn 3d": {"electrons_per_atom": 5.6, "centre_eV": -2.51, "lower_mark_eV": -4.3, "upper_mark_eV": -0.6}}, "states_at_the_fermi_level_per_eV_per_atom": 0.51, "mean_states_per_eV_per_atom_in_ranges_from_the_fermi_level": {"−1.5 to 0 eV": 0.72, "−0.3 to 0 eV": 0.6, "0 to 0.3 eV": 0.44, "0 to 1.5 eV": 0.67}, "shares_at_the_fermi_level_percent": {"W 5d": 38, "Mo 4d": 36, "Mn 3d": 9, "the rest": 17}, "states_at_the_fermi_level_per_eV_per_atom_of_its_element": {"W 5d": 0.39, "Mo 4d": 0.45, "Mn 3d": 0.58}}, "ground_state": {"method": "r²SCAN", "program": "our DFT code", "energy_above_hull_meV_per_atom": 48, "magnetic_order": "antiferromagnetic"}, "notes_on_the_results": {"notes": ["Within 1.5 eV of the Fermi level the density of states, per eV and atom and averaged over about 0.1 eV, is highest (1.17) at the lower end of that range. Within 1.5 eV of the Fermi level it is lowest (0.42) at +0.25 eV."]}, "run_times": {"this_property": ["Our DFT code, r²SCAN single point with density of states (24 atoms, 140 k-points, 864-point k-mesh for the density of states, spin-polarised): 4.6 min on 16 vCPUs (AMD EPYC)."]}}